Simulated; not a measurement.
{"series": "HfCpCl* → Hf(Cp)* + Cl* (Cp is cyclopentadienyl, C5H5), on the clean faces of conductors", "what_changes": "the face", "about": "These values are gathered from the members' own records, and the series may have further members that aren't given here. A pair of members is compared in the methods that have both. The methods disagree on it if two put it in opposite orders, each by more than any stated margin, and it's otherwise too close to tell if one is within that margin. Signs are counted likewise. A percentage is null where the mean size is within the margin. Agreement between methods doesn't show that they're right.", "quantities": [{"quantity": "the reaction's energy, in eV", "methods_and_checks": ["Plane-wave PAW DFT. rev-vdW-DF2 made the structures and vibrations, from starts that learned potentials proposed, and r²SCAN+rVV10, optB88-vdW and RPBE are single points on those structures. optB88-vdW is close kin to rev-vdW-DF2, so their agreement shows little, and RPBE has no dispersion, so it binds large fragments too weakly. A star marks what is adsorbed. Each fragment is alone in its cell on a clean face, where a film that grows is crowded and rough. Energies are electronic, with no zero-point energy unless they say so. Against 9 binding energies of H, O and small molecules on Ru, Rh and Ir, derived from measurements, the mean absolute error was 0.33 eV (29% of the mean size) in rev-vdW-DF2, 0.49 (43%) in r²SCAN+rVV10, 0.33 (29%) in optB88-vdW and 0.29 (25%) in RPBE. In rev-vdW-DF2, all of them were too strong. RPBE's error is mostly that of NH₃ and two alkanes, which it binds too weakly or not at all. In rev-vdW-DF2, 7 differences between them of over 0.2 eV (0.61 on average) were 25% off, and 100% had the right sign. So rev-vdW-DF2 missed our pass mark (0.2 eV and 25%, with differences under 50% off and 85% right in sign). Trends between faces are barely tested. No measured case had a halogen, a precursor or a large ligand, or was on Mo or a compound. In all 26 whole reactions that were checked against tabulated enthalpies (of metal halides, carbonyls and RuO₄), all four methods put the way from the gaseous precursor to the film too far uphill, by a mean 1.6 to 1.9 eV a molecule (47% to 57% of the mean size). Their spread doesn't show this error, and how it's shared among the steps is unknown."], "members": [{"member": "HfN(100)", "rev-vdW-DF2": 0.79, "r²SCAN+rVV10": 0.64, "optB88-vdW": 0.72, "RPBE": 0.2}, {"member": "HfSi(210)", "rev-vdW-DF2": 0.94, "r²SCAN+rVV10": 1.08, "optB88-vdW": 0.91, "RPBE": 0.8}], "agreement": {"margin": 0.05, "all methods but RPBE": {"on_each_member's_sign": {"agree": 2, "disagree": 0}, "on_each_pair's_order": {"agree": 1, "disagree": 0}}, "all methods": {"on_each_member's_sign": {"agree": 2, "disagree": 0}, "on_each_pair's_order": {"agree": 1, "disagree": 0}}, "r²SCAN+rVV10 against rev-vdW-DF2": {"on_each_member's_sign": {"agree": 2, "disagree": 0}, "on_each_pair's_order": {"agree": 1, "disagree": 0}, "mean_difference": -0.005, "mean_absolute_difference_as_percent_of_the_mean_size": 16.8, "mean_absolute_difference_in_changes_between_members_as_percent_of_their_mean_size": 193.3}, "optB88-vdW against rev-vdW-DF2": {"on_each_member's_sign": {"agree": 2, "disagree": 0}, "on_each_pair's_order": {"agree": 1, "disagree": 0}, "mean_difference": -0.05, "mean_absolute_difference_as_percent_of_the_mean_size": 5.8, "mean_absolute_difference_in_changes_between_members_as_percent_of_their_mean_size": 26.7}, "RPBE against rev-vdW-DF2": {"on_each_member's_sign": {"agree": 2, "disagree": 0}, "on_each_pair's_order": {"agree": 1, "disagree": 0}, "mean_difference": -0.365, "mean_absolute_difference_as_percent_of_the_mean_size": 42.2, "mean_absolute_difference_in_changes_between_members_as_percent_of_their_mean_size": 300.0}}}, {"quantity": "the barrier, as the rise from the reactants to the highest of them, the top and the products, in eV", "methods_and_checks": ["Plane-wave PAW DFT. rev-vdW-DF2 made the structures and vibrations, from starts that learned potentials proposed, and r²SCAN+rVV10, optB88-vdW and RPBE are single points on those structures. optB88-vdW is close kin to rev-vdW-DF2, so their agreement shows little, and RPBE has no dispersion, so it binds large fragments too weakly. A star marks what is adsorbed. Each fragment is alone in its cell on a clean face, where a film that grows is crowded and rough. Energies are electronic, with no zero-point energy unless they say so. Against 15 barriers of small molecules on Ru, Rh, Ir and NiAl, derived from measurements (three are those of functionals that match molecular beams, one of them RPBE), the mean absolute error was 0.41 eV (46% of the mean size) in rev-vdW-DF2, 0.50 (55%) in r²SCAN+rVV10, 0.35 (39%) in optB88-vdW and 0.16 (18%) in RPBE. On average rev-vdW-DF2 put the 7 from the gas 0.56 eV (77%) too low, the 5 splittings on the surface 0.29 eV (31%) too low and the 3 recombinations 0.28 eV (22%) too high. In rev-vdW-DF2, 29 differences between them of over 0.2 eV (0.87 on average) were 58% off, and 86% had the right sign. So rev-vdW-DF2 missed our pass mark (0.2 eV and 25%, with differences under 50% off and 85% right in sign). RPBE met it. Trends between faces are barely tested. No measured case had a halogen, a precursor or a large ligand, or was on Mo or a silicide. In all 26 whole reactions that were checked against tabulated enthalpies (of metal halides, carbonyls and RuO₄), all four methods put the way from the gaseous precursor to the film too far uphill, by a mean 1.6 to 1.9 eV a molecule (47% to 57% of the mean size). Their spread doesn't show this error, and how it's shared among the steps is unknown."], "members": [{"member": "HfN(100)", "rev-vdW-DF2": 1.19, "r²SCAN+rVV10": 1.15, "optB88-vdW": 1.12, "RPBE": 0.82}, {"member": "HfSi(210)", "note": "The minimum just after the top lies 0.23 eV below the products apart, so the way back from there is that much higher.", "rev-vdW-DF2": 1.25, "r²SCAN+rVV10": 1.39, "optB88-vdW": 1.23, "RPBE": 1.1}], "agreement": {"margin": 0.05, "all methods but RPBE": {"on_each_member's_sign": {"agree": 2, "disagree": 0}, "on_each_pair's_order": {"agree": 1, "disagree": 0}}, "all methods": {"on_each_member's_sign": {"agree": 2, "disagree": 0}, "on_each_pair's_order": {"agree": 1, "disagree": 0}}, "r²SCAN+rVV10 against rev-vdW-DF2": {"on_each_member's_sign": {"agree": 2, "disagree": 0}, "on_each_pair's_order": {"agree": 1, "disagree": 0}, "mean_difference": 0.05, "mean_absolute_difference_as_percent_of_the_mean_size": 7.4, "mean_absolute_difference_in_changes_between_members_as_percent_of_their_mean_size": 300.0}, "optB88-vdW against rev-vdW-DF2": {"on_each_member's_sign": {"agree": 2, "disagree": 0}, "on_each_pair's_order": {"agree": 1, "disagree": 0}, "mean_difference": -0.045, "mean_absolute_difference_as_percent_of_the_mean_size": 3.7, "mean_absolute_difference_in_changes_between_members_as_percent_of_their_mean_size": 83.3}, "RPBE against rev-vdW-DF2": {"on_each_member's_sign": {"agree": 2, "disagree": 0}, "on_each_pair's_order": {"agree": 1, "disagree": 0}, "mean_difference": -0.26, "mean_absolute_difference_as_percent_of_the_mean_size": 21.3, "mean_absolute_difference_in_changes_between_members_as_percent_of_their_mean_size": 366.7}}}]}